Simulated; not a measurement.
{"formula": "MgTiF6", "space_group": "R-3", "property": "surface energy and band edges", "of": {"face": "(0 1 -1 2)", "termination": "F, with 2 F at 1.52 Å beneath it as cut"}, "method": {"name": "r²SCAN on a slab, with HSE06 for the band edges that are marked so", "program": "dft", "known_error": "In our tests on ten faces, ionisation energies were on average 0.4 eV off in HSE06 and 0.8 in r²SCAN, and up to 1.1 and 1.7 too low (MgO), and seven faces' affinities 0.3 and 0.4 eV off on average, and up to 0.9 and 1.2; the surface energy is untested."}, "notes": ["The band edges are the crystal's own, and leave out the face's states in the gap.", "The cut parts a slightly buckled plane of atoms, and a face that ends in the whole plane can have very different values.", "The cut breaks 7.1 Mg–F (1.98 Å) bonds per nm², for the two new faces together.", "The slab is bare and stoichiometric. A learned potential (PET-OMat) chose its cut and starting positions, from which r²SCAN relaxed it, with its middle held. A reconstruction may have been missed.", "The remaining notes are on the crystal's structure and ground state.", "The gap of a halide in r²SCAN is typically 25 to 35% too narrow, by our tests."], "values": {"surface_energy_J_per_m2": 0.39, "ionisation_energy_eV": 10.57, "electron_affinity_eV": 5.22, "ionisation_energy_hse06_eV": 11.76, "electron_affinity_hse06_eV": 4.72, "gap_at_face_eV": 5.15, "filled_surface_states_above_valence_top_eV": 0.2, "tensile_surface_stress_averaged_over_directions_N_per_m": 0.2, "outer_atoms_move_out_from_slab_middle_A": {"F": 0.07}}, "structure": {"cell": {"a": 5.241, "c": 13.344}, "sites": [["Mg", "3a", 0, 0, 0], ["Ti", "3b", 0, 0, 0.5], ["F", "18f", 0.0101, 0.425, 0.2475]], "relaxed_in": "r²SCAN", "starting_structure": "a calculated one from the Materials Project", "slab": {"atoms": 40, "thickness_A": 18.8, "surface_cell": {"a": 5.24, "b": 5.38, "gamma": 90.0}}}, "ground_state": {"method": "r²SCAN", "program": "dft", "energy_above_hull_meV_per_atom": 0, "magnetic_order": "none"}, "run_times": {"this_property": ["The learned potential PET-OMat, first guess at the structure, which DFT may not use (8 atoms): 10 s on 4 vCPUs (AMD EPYC).", "The learned potential PET-OMat, screening and relaxations of candidate slabs, 3 runs (at most 128 atoms): from 2.0 min (1 face) to 7.9 min (13 faces) on 16 vCPUs (AMD EPYC), summing to 13 min.", "r²SCAN relaxation in a fixed cell, 5 runs (cell with vacuum): from 21 s (24 atoms, 12 k-points, 9 steps) to 58 s (48 atoms, 9 k-points, 7 steps) on 16 vCPUs (Intel Xeon), summing to 3.4 min.", "r²SCAN single point, 6 runs: from 5 s (8 atoms, 112 k-points) to 22 s (24 atoms, 16 k-points, cell with vacuum) on 4 vCPUs (Intel Xeon), summing to 77 s.", "r²SCAN single point, 4 runs (cell with vacuum): from 18 s (32 atoms, 12 k-points) to 39 s (48 atoms, 12 k-points) on 16 vCPUs (Intel Xeon), summing to 1.9 min.", "r²SCAN single point with band energies, 2 runs (cell with vacuum): 54 s (48 atoms, 12 k-points, bands at 29 k-points) and 64 s (40 atoms, 16 k-points, bands at 38 k-points) on 16 vCPUs (Intel Xeon).", "r²SCAN single point with band energies (8 atoms, 4×4×4 k-mesh, bands at 1 k-point): 3 s on 4 vCPUs (Intel Xeon).", "HSE06 single point (8 atoms, 4×4×4 k-mesh): 6 s on 16 vCPUs (AMD EPYC).", "HSE06 single point, 2 runs (cell with vacuum): 51 s (24 atoms, 9 k-points) and 78 s (32 atoms, 6 k-points) on 16 vCPUs (Intel Xeon).", "Together these used 6.0 vCPU-hours.", "These runs were for 3 cuts of its faces together."]}}